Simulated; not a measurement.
{"formula": "Ca2Ir4Ga3Ge", "space_group": "P-4m2", "property": "electric field gradients and quadrupole couplings", "method": {"name": "r²SCAN", "program": "dft", "known_error": "These runs use's own PAW data, which differ from the ground state's."}, "notes": ["The gradients are for atoms at rest. Vzz is the tensor's principal value of largest size. A coupling is the size of eQVzz/h, for the isotope's tabulated quadrupole moment Q (Stone, IAEA, INDC(NDS)-0833, 2021). A site's number counts its element's sites in the structure's order.", "Spin–orbit coupling is left out, which can move the gradients at and beside Ir. In our tests it moved some heavy elements' by next to nothing, and Bi's in Bi₂Se₃ by over half."], "caution": "Some of these results are doubtful; see the notes after them.", "structure": {"cell": {"a": 4.286, "c": 9.918}, "sites": [["Ca", "2g", 0, 0.5, 0.2355], ["Ir", "1a", 0, 0, 0], ["Ir", "1b", 0.5, 0.5, 0], ["Ir", "2g", 0, 0.5, 0.6242], ["Ga", "1c", 0.5, 0.5, 0.5], ["Ga", "2g", 0, 0.5, 0.8739], ["Ge", "1d", 0, 0, 0.5]], "relaxed_in": "r²SCAN", "starting_structure": "a calculated one from the Alexandria database"}, "values": {"sites": {"Ca": {"Vzz_1e21_V_per_m2": 0.1, "asymmetry": 0.68, "isotope": "43Ca", "quadrupole_coupling_size_MHz": 0.1, "highest_NQR_line_MHz": 0.02}, "Ir1": {"Vzz_1e21_V_per_m2": 26.6, "asymmetry": 0.0, "Vzz_axis": "along c", "isotope": "191Ir", "quadrupole_coupling_size_MHz": 524, "highest_NQR_line_MHz": 262}, "Ir2": {"Vzz_1e21_V_per_m2": 26.4, "asymmetry": 0.0, "Vzz_axis": "along c", "isotope": "191Ir", "quadrupole_coupling_size_MHz": 520, "highest_NQR_line_MHz": 260}, "Ir3": {"Vzz_1e21_V_per_m2": -4.78, "asymmetry": 0.63, "Vzz_axis": "along c (towards a neighbouring Ga)", "isotope": "191Ir", "quadrupole_coupling_size_MHz": 94.2, "highest_NQR_line_MHz": 50.2}, "Ga1": {"Vzz_1e21_V_per_m2": -0.48, "asymmetry": 0.0, "isotope": "69Ga", "quadrupole_coupling_size_MHz": 1.99, "highest_NQR_line_MHz": 0.994}, "Ga2": {"Vzz_1e21_V_per_m2": -1.94, "asymmetry": 0.0, "isotope": "69Ga", "quadrupole_coupling_size_MHz": 8.02, "highest_NQR_line_MHz": 4.01}, "Ge": {"Vzz_1e21_V_per_m2": -1.85, "asymmetry": 0.0, "isotope": "73Ge", "quadrupole_coupling_size_MHz": 8.78, "highest_NQR_line_MHz": 1.46}}}, "ground_state": {"method": "r²SCAN", "program": "dft", "energy_above_hull_meV_per_atom": 45, "magnetic_order": "none"}, "notes_on_the_results": {"notes": ["By Löwdin's projections in the DFT code, Ir1's d orbitals hold 8.18 electrons, and dxy + dx²−y² − (dxz + dyz)/2 − dz² is −0.20, with z along the axis of Vzz; Ir2's d orbitals hold 8.17 electrons, and dxy + dx²−y² − (dxz + dyz)/2 − dz² is −0.20, with z along the axis of Vzz; Ir3's d orbitals hold 8.22 electrons, and dxy + dx²−y² − (dxz + dyz)/2 − dz² is −0.03, with z along the axis of Vzz. These counts move charge from anions to cations, so they compare only between sites with like neighbours, and to about 0.03 electron. A positive imbalance makes Vzz more positive, but uneven p orbitals, which aren't counted, often outweigh it.", "The gradient at Ir1, Ir2 and Ir3 is less sure than the known error says.", "At Ca, Ga1, Ga2 and Ge, a coarser mesh of k-points may change the gradient by up to a quarter, or by 0.04 × 10²¹ V/m² where it is small."]}, "run_times": {"this_property": ["r²SCAN single point with electric field gradients (10 atoms, 2,250 k-points): 3.0 min on 4 vCPUs (Intel Xeon).", "r²SCAN single point with electric field gradients on a coarser k-mesh as a check (10 atoms, 1,024 k-points): 52 s on 4 vCPUs (Intel Xeon).", "r²SCAN single point (10 atoms, 486 k-points): 50 s on 4 vCPUs (AMD EPYC).", "Together these used 19 vCPU-minutes."]}}